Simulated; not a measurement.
{"property": "how strain changes a point defect's energies", "host": "rock-salt TiN", "formula": "TiN", "defect": "Hf on a site of Ti", "symbol": "Hf_Ti", "method": "Plane-wave PAW DFT, in a supercell of 128 sites with 6×6×6 k-points, Methfessel–Paxton smearing of 0.2 eV and the defect's own symmetry, at 0 K and without vibrations, dispersion or spin–orbit coupling. It started on that site and was rattled and relaxed, and no other site was searched. PBEsol relaxed the atoms to 0.005 eV/Å without strain, and to 0.01 at each strain of the series. r²SCAN and RPBE each moved the atoms again, without strain. Each method has its own lattice and elastic constants, and its cutoff's middle is 510 eV in PBEsol, 570 eV in r²SCAN and 510 eV in RPBE. Each relaxed cell was searched for lower electronic states of that symmetry. A strained one starts from the unstrained structure and magnetic order, so another form may come lower under strain. Dipoles come from the stress less the perfect supercell's, averaged over the defect's own symmetry.", "known_error": "On about 4×4×4 k-points the main method (PBEsol, or RPBE in Fe, Co and Ni) missed 63 measured volumes of solutes and vacancies in elemental metals by just over 25% of their mean size on average, with every clear sign right, which narrowly fails a mark that was set beforehand. It was worst in iron and for both vacancies that were checked, whose contractions came out about twice the measured ones. No compound was checked. The series' departures from straight lines depend on the k-mesh, and are unsure.", "definitions": "Strain and stress are positive in tension. The conventional cell's a lies along x and its b in the plane of x and y, and tensors are listed as xx, yy, zz, yz, xz and xy. The elastic dipole is minus the formation energy's slope in the strain, with the atoms' chemical potentials fixed. The relaxation volume is that energy's slope in the pressure, where 1 Å³ is 6.24 meV/GPa. It's the crystal's change of volume at a fixed number of sites. An atom's listed neighbours are only its nearest, and may leave out bonds that are over about a tenth longer. Under biaxial strain the crystal is a film on the named plane with a free face, and under uniaxial stress a bar along the named direction with free sides, both by linear elasticity.", "notes": [], "host_crystal": {"space_group": "Fm-3m", "a_b_c_Å": {"PBEsol": [4.204, 4.204, 4.204], "r²SCAN": [4.232, 4.232, 4.232], "RPBE": [4.274, 4.274, 4.274]}, "volume_per_atom_Å3": {"PBEsol": 9.29, "r²SCAN": 9.47, "RPBE": 9.76}, "bulk_modulus_GPa": {"PBEsol": 301, "r²SCAN": 296, "RPBE": 262}, "elastic_constants_in_PBEsol_GPa": {"C11": 644, "C12": 129, "C44": 173}}, "structure_in_PBEsol": {"point_group_within_0.04_Å": "m-3m", "in_words": "One Hf has 6 N at 2.15 Å, and lies on a site of Ti, which in the perfect crystal has 6 neighbours at a mean 2.10 Å.", "nearest_atoms_Å": ["Hf 0.00 0.00 0.00", "N 2.15 0.00 0.00", "N 0.00 0.00 -2.15", "N 0.00 0.00 2.15", "N 0.00 -2.15 0.00", "N 0.00 2.15 0.00", "N -2.15 0.00 0.00"]}, "Bader_charges_and_volumes_in_PBEsol": "Hf +2.02 e and 10.2 Å³; the perfect host's N -1.73 e and 10.8 Å³; the perfect host's Ti +1.73 e and 7.8 Å³", "elastic_dipole_eV": {"PBEsol": [9.3, 9.3, 9.3, 0.0, 0.0, 0.0], "r²SCAN": [9.3, 9.3, 9.3, 0.0, 0.0, 0.0], "RPBE": [8.7, 8.7, 8.7, 0.0, 0.0, 0.0]}, "relaxation_volume_Å3": {"PBEsol": 5.0, "r²SCAN": 5.1, "RPBE": 5.3}, "slopes_of_the_formation_energy": {"meV_per_%_of_biaxial_strain": {"(0 0 1)": {"PBEsol": -149, "r²SCAN": -146, "RPBE": -134}}, "meV_per_%_of_strain_under_uniaxial_stress": {"[1 0 0]": {"PBEsol": -62, "r²SCAN": -60, "RPBE": -55}}}, "agreement_of_the_methods": "Each of the defect's volumes and slopes has 3 methods. Of the 3 that aren't close to zero, they agree on every sign, and their range is a median 10% of the largest size.", "series_in_PBEsol": {"hydrostatic_pressure": {"volume_change_%": [-1.5, 0.0, 1.5], "pressure_GPa": [4.67, 0.0, -4.36], "defect": {"change_in_formation_energy_meV": [143, 0, -137], "mean_distance_from_Hf_to_its_6_nearest_N_Å": [2.142, 2.151, 2.161]}}, "biaxial_strain_on_(0 0 1)": {"strain_%": [-2.0, -1.0, 0.0, 1.0, 2.0], "stress_GPa": [-16.43, -7.69, 0.0, 6.76, 12.67], "volume_change_per_unit_strain": 1.6, "defect": {"change_in_formation_energy_meV": [329, 156, 0, -142, -271], "mean_distance_from_Hf_to_its_6_nearest_N_Å": [2.132, 2.142, 2.151, 2.161, 2.171]}}, "uniaxial_stress_along_[1 0 0]": {"strain_%": [-1.0, 0.0, 1.0], "stress_GPa": [-6.35, 0.0, 5.67], "volume_change_per_unit_strain": 0.67, "defect": {"change_in_formation_energy_meV": [66, 0, -59], "mean_distance_from_Hf_to_its_6_nearest_N_Å": [2.147, 2.151, 2.156]}}}, "run_times": ["PBEsol relaxation, in the DFT code (128 atoms): 44 s on 32 vCPUs (Intel Xeon).", "PBEsol relaxation and search for lower states of the perfect supercell, in the DFT code (128 atoms): 64 s on 32 vCPUs (AMD EPYC).", "PBEsol relaxation and search for lower states, in the DFT code (128 atoms): 227 s on 32 vCPUs (Intel Xeon).", "PBEsol relaxations and searches for lower states under strain of the perfect supercell, in the DFT code, 3 runs (128 atoms): 137 to 483 s each on 32 vCPUs (AMD EPYC).", "PBEsol relaxations and searches for lower states under strain, in the DFT code, 3 runs (128 atoms): 482 to 2,296 s each on 32 vCPUs (AMD EPYC 9755, Intel Xeon).", "r²SCAN relaxation and search for lower states of the perfect supercell, in the DFT code (128 atoms): 95 s on 32 vCPUs (AMD EPYC).", "r²SCAN relaxation and search for lower states, in the DFT code (128 atoms): 511 s on 32 vCPUs (Intel Xeon).", "RPBE relaxation and search for lower states of the perfect supercell, in the DFT code (128 atoms): 60 s on 32 vCPUs (AMD EPYC).", "RPBE relaxation and search for lower states, in the DFT code (128 atoms): 235 s on 32 vCPUs (Intel Xeon)."]}